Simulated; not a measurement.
{"formula": "Nb4W3Mo4", "space_group": "C2/m", "property": "relaxed structure and formation energy", "method": {"name": "r²SCAN", "program": "dft", "known_error": "On alloys and other crystals with few anions or none in our tests, it missed measured formation enthalpies by 0.05 eV per atom and volumes by 1.5% on average. Its competing phases and elements may have used any of our builds. Put on one zero, their energies agreed within 0.13 meV per atom in nine of ten, but about one magnetic run in fifty ended in another state."}, "notes": ["A learned potential took the relaxation's first steps, and DFT finished it. No distortion of lower symmetry was looked for, except any that an order of spins or orbitals brings, so the crystal may be unstable against one.", "The values with spin–orbit coupling rest on a further run, with no atom moved. All the others leave it out.", "The hull is built from a list of measured and predicted phases of these elements, in the same method. Most of those were relaxed by a learned potential and then loosely by DFT, which in a few left the potential's cell as it was.", "In our tests the cohesive energies of 22 transition metals missed by 0.4 eV per atom on average, and a compound carries its elements' errors in proportion.", "The states at the Fermi level are averaged over about 0.1 eV.", "A label such as Nb1 counts that element's sites, in the structure's order.", "The formation energy is relative to bcc Nb, bcc W and bcc Mo.", "Our list of phases has no other structure of this formula, so none was compared."], "values": {"formation_energy_eV_per_atom": -0.073, "energy_above_hull_meV_per_atom": 41, "cohesive_energy_eV_per_atom": 6.63, "band_gap_eV": 0.0, "states_at_fermi_level_per_eV_per_atom": 0.46, "unenhanced_sommerfeld_coefficient_mJ_per_K2_per_mol_of_atoms": 1.08, "density_g_per_cm3": 12.0, "volume_Å3_per_atom": 16.44, "magnetic_order": "none", "formation_energy_with_spin_orbit_eV_per_atom": -0.067, "band_gap_with_spin_orbit_eV": 0.0, "states_at_fermi_level_with_spin_orbit_per_eV_per_atom": 0.45, "dimensions_of_bonding": 3, "is_polar": false, "nearest_neighbours_Å": {"W–Mo": 2.74, "Nb–Mo": 2.76, "W–W": 2.78}, "neighbours": {"Nb1": "8 Mo (4 at 2.76 to 2.77 and 4 at 3.18 to 3.20 Å), 2 Nb at 2.78 Å and 4 W (2 at 2.79 and 2 at 3.18 Å)", "Nb2": "4 Mo (2 at 2.77 and 2 at 3.21 Å), 6 W (3 at 2.78, 1 at 3.18 and 2 at 3.21 Å) and 4 Nb (2 at 2.78, 1 at 2.80 and 1 at 3.24 Å)", "W1": "2 W at 2.78 Å, 8 Nb (4 at 2.78 and 4 at 3.21 Å) and 4 Mo (2 at 2.79 and 2 at 3.23 Å)", "W2": "6 Mo (3 at 2.74 to 2.76 and 3 at 3.21 to 3.22 Å), 6 Nb (1 at 2.78, 2 at 2.79 and 3 at 3.18 Å) and 2 W at 2.78 Å", "Mo1": "6 W (3 at 2.76 to 2.79 and 3 at 3.22 to 3.23 Å), 6 Nb (3 at 2.76 to 2.77 and 3 at 3.20 to 3.21 Å) and 2 Mo at 2.78 Å", "Mo2": "2 W at 2.74 and 3.21 Å, 6 Nb (3 at 2.76 to 2.77 and 3 at 3.18 to 3.20 Å) and 6 Mo (2 at 2.77, 2 at 2.78 and 2 at 3.22 Å)"}, "lowest_mixture_of_other_formulas": [{"formula": "Nb3W2Mo3", "space_group": "Immm", "share_of_atoms": 0.935, "formation_energy_eV_per_atom": -0.117, "structure_is_by_analogy": true}, {"formula": "NbW5", "space_group": "Cmmm", "share_of_atoms": 0.039, "formation_energy_eV_per_atom": -0.05, "structure_is_from": "Alexandria"}, {"formula": "NbWMo2", "space_group": "Fm-3m", "share_of_atoms": 0.026, "formation_energy_eV_per_atom": -0.107, "structure_is_from": "OQMD"}], "energy_above_that_mixture_meV_per_atom": 41}, "structure": {"cell": {"a": 28.792, "b": 4.527, "c": 2.78, "beta": 93.64}, "sites": [["Nb", "4i", 0.1824, 0, 0.4599], ["Nb", "4i", 0.4539, 0, 0.6334], ["W", "2a", 0, 0, 0], ["W", "4i", 0.3632, 0, 0.9193], ["Mo", "4i", 0.0917, 0, 0.7291], ["Mo", "4i", 0.273, 0, 0.1786]], "relaxed_in": "r²SCAN", "before_relaxation": {"source": "a calculated one from the Alexandria database", "space_group": "C2/m", "cell": {"a": 28.861, "b": 4.536, "c": 2.807, "beta": 93.69}, "sites": [["Nb", "4i", 0.1824, 0, 0.4601], ["Nb", "4i", 0.4539, 0, 0.6333], ["W", "2a", 0, 0, 0], ["W", "4i", 0.3632, 0, 0.9177], ["Mo", "4i", 0.0917, 0, 0.7309], ["Mo", "4i", 0.273, 0, 0.1783]]}}, "notes_on_the_results": {"notes": ["No lower state came from starting with parallel spins."]}, "run_times": {"relaxation_and_ground_state": ["The learned potential PET-MAD, first guess at the structure, which DFT may not use (11 atoms): 10 s on 4 vCPUs (AMD EPYC).", "r²SCAN single point, 2 runs (11 atoms): 8 s (50 k-points, spin-polarised) and 15 s (176 k-points, light settings) on 4 vCPUs (AMD EPYC).", "r²SCAN single point, 3 runs (11 atoms): from 8 s (176 k-points, spin-polarised, light settings) to 16 s (504 k-points) on 16 vCPUs (AMD EPYC), summing to 34 s.", "r²SCAN relaxation, 2 runs (11 atoms): 13 s (216 k-points, 7 steps) and 25 s (504 k-points, 5 steps) on 16 vCPUs (AMD EPYC).", "r²SCAN single point with band energies (11 atoms, 240 k-points, bands at 348 k-points): 24 s on 16 vCPUs (AMD EPYC).", "r²SCAN single point with density of states (11 atoms, 98 k-points, 784-point k-mesh for the density of states): 11 s on 16 vCPUs (AMD EPYC).", "r²SCAN+SOC single point with density of states (11 atoms, 98 k-points, 784-point k-mesh for the density of states): 33 s on 16 vCPUs (AMD EPYC).", "Together these used 40 vCPU-minutes."]}}